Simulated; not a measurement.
{"property": "core-level binding energies and their shifts (XPS)", "surface": "bare NiSi(010), in the setting Pnma, whose b is the shortest axis", "species": "H2S (hydrogen sulfide), adsorbed whole. Its S is bonded to 2 Ni of the surface. Within the slab 2 Ni–Si and 1 Si–Si bonds opened and 1 Ni–Si and 3 Si–Si bonds formed.", "structure_from": "r²SCAN+rVV10 in our DFT code relaxed it, after a search with a learned potential. It's the lowest structure found in which the adsorbate stays whole, but the search also met a lower product of a reaction. In that functional it lies at -1.12 eV from the clean slab and the free adsorbate.", "series": ["Core levels after adsorption of the hydrides of Si, P, S and Cl on bare NiSi(010), in the setting Pnma, whose b is the shortest axis, changing the element", "Core levels after adsorption of the hydrides of group 16 on bare NiSi(010), in the setting Pnma, whose b is the shortest axis, changing the element", "Core levels after adsorption of H2S and the thiols, RSH, on bare NiSi(010), in the setting Pnma, whose b is the shortest axis, changing the group R", "Core levels after adsorption of H2S on bare silicides and aluminides, changing the compound"], "slab": "The slab was cut from the bulk crystal, with 5 atomic layers. The lowest 2 are held at the bulk's places. Here its cell has 40 Ni, 40 Si, S and 2 H in all, on 1.13 nm², which makes 0.89 of the added species per nm². This five-layer slab takes a (1×2) distortion of up to 0.5 Å, which is calculated and not a measured one, and an adsorbate can change it. The clean face is metastable, as a rearranged form of a slab of 80 atoms lies about 0.1 eV lower in r²SCAN+rVV10.", "definition": "A binding energy is the energy that takes one electron out of that atom's core shell, with the other electrons relaxed and the nuclei held, as in the main line of an X-ray photoelectron spectrum (XPS). It counts from the Fermi level. For a shift from a gas, the clean face's work function is added. A shift is this line less the other, so that a positive one is a higher binding energy. Its initial-state part is the change in the depth of the shell's Kohn–Sham level without a hole, and its final-state part is the rest, which is negative where the hole is better screened. Satellites, multiplets and vibrations are left out.", "method": "Plane-wave PAW DFT in VASP 6.6.1, in r²SCAN, RPBE and PBEsol, all on that one structure, with a cutoff of 450 eV, real-space projectors, Gaussian smearing of 0.15 eV, a shifted 3×3 mesh, and the Coulomb kernel cut off across the vacuum. The PAW files are Ni, Si_GW, S_GW and H. Each energy is the difference of two self-consistent total energies, with and without the hole (ΔSCF). The hole is spherical and has no spin, and the rest of the core is frozen. The runs have no spin. The electron goes to the Fermi level. Our own classical correction, for a charge and its mirror image with the calculated dipole, takes out the repulsion of the hole's periodic images. Charges are Bader's, from critic2, and count the hole's own. They're only a rough guide to a shift, since a hole makes its atom's basin swell, and the border between two atoms of one element moves easily. So a species' gain of Bader electrons overstates what the hole draws from the slab, most of all where its atom is bonded to the surface. A bond here is a distance within about 0.4 Å of the sum of two covalent radii.", "scale": "The calculation gives only differences, so each functional is made to match one measured line of each element, which no shift depends on: S 2p3/2 at 170.2 eV in H2S gas (as given by Jolly, 1980); Ni 2p3/2 at 852.8 eV from the Fermi level in NiAl (as given by Hsu et al., 1988); Si 2p3/2 at 107.1 eV in SiH4 gas (our estimate from the 107.3 eV that Ozaki et al., 2016 give for Si 2p, which we take for the doublet's centre).", "known_errors": "Our lab check was on faces of metals, clean and with atoms or small molecules. r²SCAN missed 19 measured shifts of the substrate's own top atoms by 0.07 eV on average, or 20% of their mean size (RPBE by 0.06 eV and PBEsol by 0.06 eV), and by 0.1 at most, and had the right sign in 15 of the 15 of 0.2 eV or more. It missed 34 binding energies by 0.20 eV on average, or 0.05% (RPBE by 0.26 eV and PBEsol by 0.27 eV), and by 0.7 at most. In a change of those from one species or surface to another it missed by 0.29 eV, or 23% of the changes' mean size. That met our own marks. It had no case like this one, with such a species on this sort of substrate, so these values' errors may be larger. The scale of Ni is set in a metallic crystal, and carries over to other materials less well. On such scales r²SCAN's binding energies of gases were off from measurements by -0.1 to +0.1 eV for Sn, -1.2 to -0.3 eV for Ti, -1.1 to -0.3 eV for Cr, +0.3 to +0.4 eV for Fe and +0.2 to +0.9 eV for Co (at most 0.3%), and no other element was tested. A distance between such a line and another element's has that error too, and shifts between like compounds should be surer. On the molecules by which we chose the PAW files, r²SCAN's shifts differed on average from those of all-electron PySCF, whose whole core relaxes, by 0.29 eV for S (6%; 6 molecules; 0.05 eV in the final-state part alone), 0.08 eV for Ni (8%; 3 molecules; 0.23 eV in the final-state part alone) and 0.18 eV for Si (7%; 6 molecules; 0.11 eV in the final-state part alone). In tests on Al, Cu or Ru, a line moved by 0.02 eV on average and 0.07 at most with the holes twice as far apart, at the same coverage (6 holes, in PBEsol); by 0.01 eV on average and 0.02 at most with a finer k-mesh (6 holes, in PBEsol); by 0.04 eV on average and 0.14 at most with a cutoff of 600 eV and exact projectors (6 holes, in r²SCAN). At the top of a tall species the holes' distance moved one by 0.11 eV. No thicker slab of a metal was tested. No shift of a surface species from a free molecule was checked against measurements, and such a one also has the error of the face's vacuum level. The lines are for this coverage, and include the field of the species in the other cells. In three PBEsol tests outside metals, a quarter of the coverage moved a line by 0.14 to 0.37 eV, or 14 to 27% of the species' change to the vacuum level. A line also depends on its structure: bonds 0.02 Å shorter moved one molecule's Hf 4f by 0.22 eV.", "substrate": {"about": "Its own lines are of a hole in a supercell of 96 atoms of the bulk crystal, at the slab's calculated lattice. The scales' crystals have lattices of their own, so even a pure metal's line can differ a little from the one that sets its scale.", "binding_energy_eV": {"Ni 2p3/2": {"r²SCAN": 853.74, "RPBE": 853.68, "PBEsol": 853.66}, "Si 2p3/2": {"r²SCAN": 99.57, "RPBE": 99.68, "PBEsol": 99.77}}, "clean_face's_work_function_eV": {"r²SCAN": 4.72, "RPBE": 4.54, "PBEsol": 4.73}, "work_function_with_the_species_in_r²SCAN_eV": 4.1}, "lines": [{"line": "S 2p3/2", "atom": "S1", "which_is": "S in H2S, bonded to 2 H, and to 2 Ni of the surface", "atoms_like_it_with_itself": 1, "bond_lengths_ang": {"H": [1.35, 1.36], "surface Ni": [2.17, 2.19]}, "height_over_the_clean_face's_outermost_heavy_atom_ang": 1.7, "binding_energy_eV": {"r²SCAN": 164.38, "RPBE": 164.31, "PBEsol": 164.32}, "shifts": [{"from": "free H2S's S bonded to 2 H", "eV": {"r²SCAN": -1.1, "RPBE": -1.35, "PBEsol": -1.15}, "initial-state_part_in_r²SCAN_eV": 2.53, "final-state_part_in_r²SCAN_eV": -3.63}], "in_r²SCAN": {"bader_charge_without_and_with_the_hole_e": [-0.01, -0.22], "species'_gain_of_bader_electrons_with_the_hole": 0.76, "correction_for_the_hole's_images_already_included_eV": -0.01}}, {"line": "Ni 2p3/2", "atom": "Ni2", "which_is": "surface Ni bonded to 4 Si, and to S of the species", "atoms_like_it_with_itself": 2, "bond_lengths_ang": {"Si": [2.3, 2.31, 2.33, 2.38], "species S": [2.19]}, "height_over_the_clean_face's_outermost_heavy_atom_ang": 0.2, "binding_energy_eV": {"r²SCAN": 852.96, "RPBE": 852.94, "PBEsol": 852.94}, "shifts": [{"from": "the substrate's own line", "eV": {"r²SCAN": -0.78, "RPBE": -0.74, "PBEsol": -0.73}, "initial-state_part_in_r²SCAN_eV": -0.76, "final-state_part_in_r²SCAN_eV": -0.02}], "in_r²SCAN": {"bader_charge_without_and_with_the_hole_e": [-0.3, 0.04], "range_of_the_like_atoms'_initial-state_shifts_from_this_one_eV": [0.0, 0.07], "correction_for_the_hole's_images_already_included_eV": 0.0}}], "agreement_of_the_functionals": {"shifts_whose_sign_they_agree_on": 2, "shifts_whose_sign_they_disagree_on": 0, "their_mean_span": "0.15 eV, or 16% of the shifts' mean size"}, "clean_face's_top_atoms'_binding_energies_in_r²SCAN_eV": ["Ni bonded to 4 Si, 0.0 Å deep: 852.90", "Ni bonded to 5 Si, 0.1 Å deep: 852.82", "Ni bonded to 6 Si, 1.4 Å deep: 853.49", "Ni bonded to 6 Si, 2.0 Å deep: 853.55"], "structure": {"about": "In Å, with z along the outward normal. The atoms with lines are numbered, and the rest of the species and the slab's nearest atoms follow.", "cell_ang": [[10.179, 0.0, 0.0], [0.0, 11.095, 0.0], [0.0, 0.0, 20.0]], "atoms": ["S1 0.00 0.00 0.00", "Ni2 -1.61 -0.12 -1.48", "H 0.44 -1.12 0.62", "H -0.14 0.70 1.15", "Ni 1.11 0.88 -1.64", "Si -2.99 -0.85 -3.17", "Si -0.55 0.82 -3.29", "Si -2.69 -2.12 -0.98", "Si -2.29 2.14 -1.73", "Ni -4.11 0.72 -1.79", "Ni -1.43 -2.58 -3.13", "Ni -1.47 -0.54 -4.93", "Si -4.91 -1.53 -1.59"]}, "run_times": ["the ground state of a slab in VASP, in PBEsol and then RPBE and then r²SCAN (83 atoms): 1,982 s on 16 vCPUs (AMD EPYC).", "a core hole of a slab in VASP, in PBEsol and then RPBE and then r²SCAN, 2 runs (83 atoms): 1,216 to 1,366 s each on 16 vCPUs (AMD EPYC)."]}